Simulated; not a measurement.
{"formula": "MnTa2O6", "space_group": "Pbcn", "property": "phonon spectrum", "method": {"name": "harmonic phonons by finite displacements in r²SCAN+U", "program": "The DFT code for the forces and phonopy 4.13 for the interpolation, with our own scripts for the force constants and sums", "known_error": "In our tests of r²SCAN on magnetic insulators, mostly with a U, the highest optical frequency at Γ, without any longitudinal shift, was typically 1% from the measured one and at worst 35% (17 crystals), and the entropy, which lacks the spins' part, up to 22% too low (4)."}, "notes": ["The force constants are from frozen waves at 8 distinct wavevectors, on a superlattice that is at least 10 Å across. One 10.5 Å across wasn't run, since it might have passed our limits on one calculation's memory, time or number of runs.", "The LO–TO splitting is from Born charges and ε∞ found by perturbation theory with PBEsol+U, on the crystal as relaxed in PBEsol+U, with a U of 3.9 eV on Mn, so the longitudinal modes and the highest frequency are less sure than the rest.", "The sums over the modes are given whether or not the crystal survives to each temperature, and leave out anharmonicity, thermal expansion and the spins' part.", "An instability between the calculated wavevectors could be missed, as could a weak one to a uniform strain.", "The Debye temperature is that of a Debye spectrum with the same mean frequency, and can lie far from the usual one, which rests on the sound waves.", "The dispersion's lines are in the reciprocal axes of the conventional cell, and run from Γ up to the wave that doubles the primitive cell. A point with * is interpolated, which is least sure for the lowest branches, and can make a real mode imaginary. At ζ = 0 the longitudinal modes have their shift for that direction. Only the lowest and the highest modes are listed, and … stands for the rest.", "Wavevectors q are in the reciprocal axes of the conventional cell.", "The values leave out spin–orbit coupling.", "The remaining notes are on the crystal's structure and ground state.", "In our tests on oxides of divalent Mn or Ni, the gap in r²SCAN with a U was mostly too narrow, by up to 1.8 eV.", "r²SCAN+U can choose the wrong magnetic order, or give one to a crystal that really has none."], "structure": {"cell": {"a": 14.458, "b": 5.787, "c": 5.091}, "sites": [["Mn", "4c", 0, 0.1732, 0.25], ["Ta", "8d", 0.1624, 0.3234, 0.7354], ["O", "8d", 0.0821, 0.1172, 0.5956], ["O", "8d", 0.0996, 0.4014, 0.0589], ["O", "8d", 0.2442, 0.3716, 0.4101]], "relaxed_in": "r²SCAN+U (U = 1.7 eV on Mn)", "starting_structure": "a measured one from the Crystallography Open Database"}, "values": {"has_imaginary_modes": false, "highest_frequency_cm-1": 877, "optical_frequencies_at_gamma_cm-1": [55, 56, 76, 95, 96, 108, 108, 110, 112, 119, 132, 146, 147, 151, 157, 161, 163, 164, 166, 167, 167, 172, 174, 177, 186, 189, 190, 194, 202, 202, 212, 213, 214, 222, 223, 237, 242, 248, 255, 261, 263, 266, 266, 271, 272, 284, 284, 287, 298, 303, 305, 312, 318, 320, 321, 322, 323, 325, 330, 373, 390, 390, 395, 396, 400, 401, 406, 435, 436, 444, 448, 459, 460, 464, 472, 496, 514, 520, 523, 523, 534, 537, 541, 566, 596, 599, 611, 613, 624, 630, 643, 677, 684, 694, 709, 718, 815, 821, 830, 831, 843, 844, 854, 874, 877], "frequencies_at_zone_boundary_cm-1": {"q = (1/2, 0, 0)": [33, 33, 36, 36, 59, 59, 93, 93, 105, 105, 112, 112, 125, 125, 151, 151, 155, 155, 157, 157, 170, 170, 171, 171, 172, 172, 177, 177, 197, 197, 202, 202, 205, 205, 211, 211, 239, 239, 240, 240, 252, 252, 259, 259, 269, 269, 281, 281, 283, 283, 289, 289, 303, 303, 316, 316, 319, 319, 327, 327, 331, 331, 382, 382, 394, 394, 399, 399, 402, 402, 436, 436, 447, 447, 464, 464, 465, 465, 521, 521, 524, 524, 528, 528, 535, 535, 598, 598, 600, 600, 619, 619, 638, 638, 680, 680, 714, 714, 820, 820, 821, 821, 840, 840, 855, 855, 875, 875], "q = (0, 1/2, 0)": [71, 71, 74, 74, 79, 79, 95, 95, 98, 98, 117, 117, 125, 125, 141, 141, 150, 150, 158, 158, 164, 164, 178, 178, 184, 184, 185, 185, 198, 198, 203, 203, 207, 207, 217, 217, 233, 233, 240, 240, 243, 243, 256, 256, 263, 263, 280, 280, 287, 287, 291, 291, 312, 312, 316, 316, 346, 346, 347, 347, 358, 358, 375, 375, 396, 396, 397, 397, 412, 412, 424, 424, 443, 443, 444, 444, 462, 462, 513, 513, 528, 528, 546, 546, 548, 548, 558, 558, 622, 622, 638, 638, 650, 650, 651, 651, 716, 716, 763, 763, 817, 817, 854, 854, 862, 862, 873, 873], "q = (1/2, 1/2, 0)": [71, 71, 75, 75, 78, 78, 93, 93, 101, 101, 114, 114, 127, 127, 140, 140, 148, 148, 157, 157, 167, 167, 177, 177, 184, 184, 187, 187, 196, 196, 202, 202, 208, 208, 217, 217, 236, 236, 238, 238, 245, 245, 250, 250, 269, 269, 276, 276, 286, 286, 299, 299, 300, 300, 329, 329, 336, 336, 353, 353, 355, 355, 376, 376, 395, 395, 398, 398, 412, 412, 424, 424, 442, 442, 444, 444, 467, 467, 501, 501, 533, 533, 544, 544, 551, 551, 558, 558, 623, 623, 636, 636, 647, 647, 657, 657, 712, 712, 766, 766, 816, 816, 855, 855, 861, 861, 874, 874], "q = (1/2, 0, 1/2)": [82, 82, 82, 82, 86, 86, 86, 86, 112, 112, 112, 112, 118, 118, 118, 118, 151, 151, 151, 151, 171, 171, 171, 171, 188, 188, 188, 188, 206, 206, 206, 206, 224, 224, 224, 224, 229, 229, 229, 229, 250, 250, 250, 250, 268, 268, 268, 268, 292, 292, 292, 292, 315, 315, 315, 315, 339, 339, 339, 339, 359, 359, 359, 359, 380, 380, 380, 380, 426, 426, 426, 426, 445, 445, 445, 445, 492, 492, 492, 492, 505, 505, 505, 505, 564, 564, 564, 564, 618, 618, 618, 618, 684, 684, 684, 684, 743, 743, 743, 743, 836, 836, 836, 836, 861, 861, 861, 861], "q = (0, 0, 1/2)": [82, 82, 82, 82, 83, 83, 89, 89, 109, 109, 112, 112, 118, 118, 129, 129, 132, 132, 162, 162, 167, 167, 173, 173, 186, 186, 196, 196, 198, 198, 211, 211, 222, 222, 223, 223, 224, 224, 234, 234, 243, 243, 256, 256, 269, 269, 271, 271, 281, 281, 295, 295, 312, 312, 325, 325, 330, 330, 347, 347, 350, 350, 368, 368, 373, 373, 382, 382, 422, 422, 430, 430, 442, 442, 447, 447, 490, 490, 494, 494, 504, 504, 505, 505, 558, 558, 572, 572, 608, 608, 625, 625, 675, 675, 700, 700, 727, 727, 753, 753, 833, 833, 841, 841, 857, 857, 864, 864], "q = (1/2, 1/2, 1/2)": [95, 95, 95, 95, 102, 102, 102, 102, 108, 108, 108, 108, 124, 124, 124, 124, 142, 142, 142, 142, 154, 154, 154, 154, 196, 196, 196, 196, 210, 210, 210, 210, 226, 226, 226, 226, 232, 232, 232, 232, 258, 258, 258, 258, 274, 274, 274, 274, 297, 297, 297, 297, 328, 328, 328, 328, 341, 341, 341, 341, 364, 364, 364, 364, 381, 381, 381, 381, 433, 433, 433, 433, 438, 438, 438, 438, 482, 482, 482, 482, 492, 492, 492, 492, 576, 576, 576, 576, 596, 596, 596, 596, 698, 698, 698, 698, 734, 734, 734, 734, 832, 832, 832, 832, 862, 862, 862, 862], "q = (0, 1/2, 1/2)": [95, 95, 95, 95, 100, 100, 100, 100, 112, 112, 112, 112, 121, 121, 121, 121, 139, 139, 139, 139, 158, 158, 158, 158, 193, 193, 193, 193, 213, 213, 213, 213, 222, 222, 222, 222, 236, 236, 236, 236, 254, 254, 254, 254, 281, 281, 281, 281, 292, 292, 292, 292, 329, 329, 329, 329, 341, 341, 341, 341, 364, 364, 364, 364, 381, 381, 381, 381, 433, 433, 433, 433, 439, 439, 439, 439, 482, 482, 482, 482, 492, 492, 492, 492, 576, 576, 576, 576, 596, 596, 596, 596, 698, 698, 698, 698, 733, 733, 733, 733, 832, 832, 832, 832, 862, 862, 862, 862]}, "dispersion_cm-1": {"(ζ, 0, 0)": {"ζ = 0": [0, 0, 0, 55, 56, 76, 95, 96, 107, 108, 110, 112, 119, 132, 146, 147, 151, "…", 843, 854, 855, 874, 877], "ζ = 1/4*": [16, 18, 31, 47, 50, 83, 83, 100, 101, 109, 111, 112, 120, 130, 148, "…", 842, 855, 855, 875, 876], "ζ = 1/2": [33, 33, 36, 36, 59, 59, 93, 93, 105, 105, 112, 112, 125, 125, 151, 151, 155, 155, 157, 157, 170, 170, 171, 171, 172, 172, 177, 177, 197, 197, "…", 820, 820, 821, 821, 840, 840, 855, 855, 875, 875]}, "(0, ζ, 0)": {"ζ = 0": [0, 0, 0, 55, 56, 76, 95, 96, 107, 108, 110, 112, 119, 132, 146, 147, 151, "…", 844, 854, 863, 874, 877], "ζ = 1/4*": [39, 44, 58, 63, 65, 69, 97, 102, 102, 106, 108, 114, 130, 133, 134, "…", 858, 858, 858, 874, 875], "ζ = 1/2": [71, 71, 74, 74, 79, 79, 95, 95, 98, 98, 117, 117, 125, 125, 141, 141, 150, 150, 158, 158, 164, 164, 178, 178, 184, 184, 185, 185, 198, 198, "…", 763, 763, 817, 817, 854, 854, 862, 862, 873, 873]}, "(0, 0, ζ)": {"ζ = 0": [0, 0, 0, 55, 56, 76, 95, 96, 107, 108, 110, 112, 119, 133, 146, 147, 151, "…", 843, 844, 871, 874, 877], "ζ = 1/4*": [50, 51, 64, 67, 77, 84, 91, 104, 111, 118, 121, 122, 122, 124, 124, "…", 844, 851, 854, 870, 875], "ζ = 1/2": [82, 82, 82, 82, 83, 83, 89, 89, 109, 109, 112, 112, 118, 118, 129, 129, 132, 132, 162, 162, 167, 167, 173, 173, 186, 186, 196, 196, 198, 198, 211, 211, "…", 753, 753, 833, 833, 841, 841, 857, 857, 864, 864]}}, "density_of_states": {"bin_width_cm-1": 50, "percent_of_modes": [1, 6, 10, 10, 11, 10, 8, 8, 7, 4, 4, 4, 4, 3, 3, 1, 4, 4]}, "mean_frequency_cm-1": 368, "mean_frequency_by_element_cm-1": {"Mn": 187, "Ta": 181, "O": 461}, "debye_temperature_of_the_mean_frequency_K": 707, "widest_gap_cm-1": 0, "zero_point_energy_meV_per_atom": 68.5, "vibrational_free_energy_meV_per_atom": {"50 K": 68, "100 K": 67, "200 K": 58, "298 K": 41, "600 K": -45, "1000 K": -214}, "vibrational_entropy_J_per_K_mol_atoms": {"50 K": 1.2, "100 K": 4.8, "200 K": 12.7, "298 K": 19.4, "600 K": 34.3, "1000 K": 46.3}, "isochoric_heat_capacity_J_per_K_mol_atoms": {"50 K": 2.8, "100 K": 7.9, "200 K": 15.0, "298 K": 18.8, "600 K": 23.0, "1000 K": 24.2}, "isochoric_specific_heat_at_298_K_J_per_g_K": 0.33, "mean_on_site_force_constant_N_per_m": {"Mn": 129, "Ta": 564, "O": 240}, "rms_displacement_along_one_axis_at_298_K_Å": {"Mn": 0.079, "Ta": 0.059, "O": 0.078}, "rms_displacement_along_one_axis_at_0_K_Å": {"Mn": 0.043, "Ta": 0.027, "O": 0.054}, "rms_displacement_by_axis_at_298_K_Å": {"Mn": {"a": 0.078, "b": 0.082, "c": 0.076}, "Ta": {"a": 0.06, "b": 0.061, "c": 0.056}, "O": {"a": 0.079, "b": 0.079, "c": 0.075}}}, "ground_state": {"method": "r²SCAN+U", "program": "dft", "energy_above_hull_meV_per_atom": 0, "magnetic_order": "antiferromagnetic"}, "notes_on_the_results": {"notes": ["The optical frequencies at Γ are without the shift of the longitudinal modes, which takes none above the highest.", "The zone's boundary is listed only where a wave doubles the cell. The softest mode there has 73% of its kinetic energy on Ta and 18% on O, and moves the atoms mostly along b.", "The spectrum has no gap wider than 6 cm⁻¹.", "The forces are those of its calculated antiferromagnetic order at 0 K."]}, "run_times": {"this_property": ["r²SCAN+U single point, 127 runs (spin-polarised): from 42 s (36 atoms, 64 k-points) to 4.0 min (72 atoms, 32 k-points) on 16 vCPUs (AMD EPYC), summing to 4.5 h.", "PBEsol+U single point (36 atoms, 24 k-points, spin-polarised): 47 s on 4 vCPUs (AMD EPYC).", "PBEsol+U single point (36 atoms, 100 k-points, spin-polarised): 39 s on 16 vCPUs (AMD EPYC).", "PBEsol+U relaxation (36 atoms, 24 k-points, spin-polarised, 5 steps): 26 s on 16 vCPUs (AMD EPYC).", "PBEsol+U single point with band energies, 4 runs (36 atoms, 100 k-points, spin-polarised): from 38 s (bands at 15 k-points) to 77 s (bands at 49 k-points) on 16 vCPUs (AMD EPYC), summing to 3.8 min.", "PBEsol+U DFPT permittivity and Born charges with their ground state (36 atoms, 24 k-points, 96-point k-mesh for the field's response in a reduced basis, spin-polarised): 7.9 min on 16 vCPUs (AMD EPYC).", "phonopy, phonon spectrum and thermal properties from given force constants (36 atoms): 11 s on 4 vCPUs (AMD EPYC).", "phonopy, phonon density of states from given force constants (36 atoms): 5 s on 4 vCPUs (AMD EPYC).", "phonopy, phonon dispersion from given force constants (36 atoms): 3 s on 4 vCPUs (AMD EPYC).", "Together these used 75 vCPU-hours."]}}